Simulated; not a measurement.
{"formula": "MgGeP2", "space_group": "I-42d", "property": "dielectric response", "method": {"name": "r²SCAN perturbation theory, at 0 K", "program": "dft", "known_error": "In our tests against measurements, in r²SCAN, electronic permittivities of main-group and closed-shell compounds were typically 4% too high (65 crystals), and static ones under 20 were 4% off (85, mostly measured at room temperature)."}, "notes": ["The indices and the reflectance, at normal incidence, hold well below the gap and above the vibrations, and the polarisability is by Clausius and Mossotti's relation. A single permittivity is a mean over directions, and the single index and the reflectance follow from the mean electronic permittivity. The principal indices are listed lowest first, and the birefringence is their spread.", "Tensors have x along a and y in the plane of a and b, and a Born tensor is that of the atom at its site's listed position, with a row for each direction of the field.", "The listed frequencies are harmonic, at Γ and transverse, with each degenerate set given once. Stability away from Γ wasn't calculated.", "The static permittivity is for a cell that keeps its shape, so it leaves out any part from a piezoelectric strain.", "The remaining notes are on the crystal's structure and ground state.", "The gap in r²SCAN is typically 20 to 30% too narrow, by our tests."], "structure": {"cell": {"a": 5.766, "c": 10.611}, "sites": [["Mg", "4a", 0, 0, 0], ["Ge", "4b", 0, 0, 0.5], ["P", "8d", 0.2805, 0.25, 0.125]], "relaxed_in": "r²SCAN", "starting_structure": "a calculated one from the Materials Project"}, "values": {"static_permittivity": 10.6, "electronic_permittivity": 8.38, "ionic_permittivity": 2.25, "refractive_index": 2.9, "principal_refractive_indices": [2.861, 2.861, 2.963], "birefringence": 0.102, "reflectance_below_the_gap": 0.237, "electronic_polarisability_Å3_per_formula_unit": 15.0, "static_permittivity_tensor": [[10.5, 0, 0], [0, 10.5, 0], [0, 0, 11.0]], "electronic_permittivity_tensor": [[8.19, 0, 0], [0, 8.19, 0], [0, 0, 8.78]], "born_charges_e": [{"site": "Mg", "mean": 1.91, "tensor": [[2.06, 0.26, 0], [-0.26, 2.06, 0], [0, 0, 1.6]]}, {"site": "Ge", "mean": 2.28, "tensor": [[2.2, -0.56, 0], [0.56, 2.2, 0], [0, 0, 2.43]]}, {"site": "P", "mean": -2.09, "tensor": [[-2.03, 0, 0], [0, -2.23, 0.03], [0, -0.06, -2.02]]}], "infrared_active_frequencies_cm-1": [115, 142, 155, 264, 339, 340, 372, 375, 381], "permittivity_that_each_adds": [0.0, 0.03, 0.02, 0.08, 0.64, 0.08, 0.34, 1.0, 0.07], "other_optical_frequencies_cm-1": [152, 277, 279, 315, 347, 389], "highest_polar_longitudinal_frequency_cm-1": 419}, "ground_state": {"method": "r²SCAN", "program": "dft", "energy_above_hull_meV_per_atom": 4, "magnetic_order": "none"}, "notes_on_the_results": {"notes": ["Of the 2.25 that the ions add to the mean permittivity, 1.00 comes from the vibration at 375 cm⁻¹ (kinetic energy 61% P, 23% Mg and 16% Ge), 0.64 from that at 339 cm⁻¹ (54% P and 39% Mg) and 0.34 from that at 372 cm⁻¹ (75% P and 20% Ge). The polar vibrations' mean frequency, weighted by what each adds and taken over inverse squares, is 356 cm⁻¹. That leaves out those under 264 cm⁻¹, which together add only 0.05.", "The lowest optical vibration's kinetic energy is 39% P, 34% Ge and 27% Mg, and the highest one's 78% P and 19% Mg."]}, "run_times": {"this_property": ["r²SCAN DFPT Γ-point phonons, permittivity and Born charges with their ground state (8 atoms, 5×5×5 k-mesh, 6×6×6 k-mesh for the field's response in a reduced basis): 3.7 min on 16 vCPUs (Intel Xeon)."]}}